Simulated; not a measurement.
{"material": "amorphous Si₅₄N₂₁H₁₄C₁₁ at 2.229 g/cm³", "family": "covalent amorphous films", "design": {"base": "Si", "second": "N", "second_percent": 21, "third": "C", "third_percent": 11, "fourth": "H", "fourth_percent": 14, "packing": 88}, "nominal_atomic_percent": {"C": 11.0, "H": 14.0, "N": 21.0, "Si": 54.0}, "method": "One cell of this glass, which learned potentials quenched from the melt and DFT then relaxed. One cell's values scatter about the glass's. Springs hindered gas molecules from forming while it was hot, and where there is Si they also hinder any O from bonding to C or H. The density is an input. So fast a quench leaves far more dangling bonds than a real film has, and the composition may really crystallise or unmix. VASP then calculated the cells in r²SCAN+rVV10 at one k-point, without spin. A cell counts as relaxed if no force is over 0.15 eV/Å. A learned potential proposes how the ions follow a strain or a field, and directions in which it slides are pinned. That can leave one cell's modulus a fifth too high. The moduli are Voigt's averages, an upper bound. Neighbours are counted within 0.4 Å of the sum of their covalent radii but not across four-membered rings, and their means are over the atoms other than hydrogen. The mean bond length averages each kind of bond's median, and leaves out bonds to hydrogen. The formation energy is from the elements' crystals and molecules, whose runs had their own cutoff and k-meshes, with no correction. The electrons' responses are plain r²SCAN's. The spectrum is of independent electrons on a finer mesh, with the empty bands raised by HSE06's shift. The index is at 633 nm, from ε∞ in a finite field, with that spectrum's dispersion. A defect's absorption can pull a cell's index below √ε∞.", "check_against_measurements": {"summary": "Against measurements on deposited films, at their measured densities, this method's mean error, and its root-mean-square error in a change, were: Young's modulus 15% high and 31% (9 cases, and 4 with no value); index 31% high and 76% (10 cases, and 7 with no value); dielectric constant κ 4% low and 23% (13 cases, and 1 with no value). Over amorphous materials of all sorts, they were 1% high and 2% for 50 bond lengths, and 1% high and 13% for 53 coordination numbers. The index did no better than predicting no change. No formation energy or thermal conductivity was compared.", "properties": {"Young's modulus": {"bar": "missed, with an error in a change of 31%, against a bar of 22% and 143% for predicting no change", "least_change_taken_as_resolved": "37%"}, "dielectric constant κ": {"bar": "missed, with an error in a change of 23%, against a bar of 15% and 40% for predicting no change", "least_change_taken_as_resolved": "27%"}, "mean bond length": {"bar": "missed, with an error in a change of 2.7% among films, against a bar of 2% and 22% for predicting no change", "least_change_taken_as_resolved": "4%"}, "mean coordination number": {"bar": "missed, with an error in a change of 13% (15% among films), against a bar of 10% and 69% for predicting no change", "least_change_taken_as_resolved": "17%"}}, "failed": {"refractive index": "an error in a change of 76%, against a bar of 3.5% and 18% for predicting no change"}}, "atoms_in_the_cell": {"C": 12, "H": 16, "N": 24, "Si": 61}, "density_g_per_cm3": 2.229, "youngs_modulus_gpa": 119.278, "mean_coordination": 3.639, "mean_bond_length_angstrom": 2.035, "formation_energy_ev_per_atom": -0.185, "pressure_gpa": -3.549, "bulk_modulus_gpa": 66.562, "shear_modulus_gpa": 49.644, "failures": [], "structure_from_the_learned_potential": {"cubic_cell_side_angstrom": 11.807, "positions_angstrom": {"C": [[2.9, 5.018, 9.789], [5.896, 7.745, 7.263], [5.941, 4.934, 8.752], [10.668, 3.053, 6.211], [6.779, 11.272, 10.536], [11.289, 6.871, 11.651], [5.833, 0.346, 11.403], [3.558, 5.776, 11.0], [10.148, 6.558, 10.921], [9.354, 3.22, 6.982], [8.011, 3.316, 6.837], [1.308, 1.006, 7.326]], "H": [[4.076, 8.481, 9.28], [11.647, 5.691, 2.887], [4.463, 6.336, 10.746], [6.24, 5.368, 6.009], [10.883, 2.104, 1.315], [6.903, 10.28, 10.985], [9.782, 11.054, 0.805], [1.724, 6.393, 3.472], [7.787, 11.702, 10.524], [1.304, 7.678, 9.622], [2.889, 6.477, 11.492], [4.786, 0.053, 11.276], [0.159, 4.588, 10.292], [9.647, 8.942, 10.481], [9.788, 3.979, 2.049], [3.401, 10.206, 10.777]], "N": [[3.865, 5.512, 6.979], [8.321, 6.612, 8.593], [10.744, 4.901, 8.435], [0.463, 11.524, 9.928], [2.45, 10.248, 8.26], [10.415, 11.512, 0.16], [11.398, 5.735, 5.786], [8.543, 3.57, 9.685], [10.995, 7.554, 8.007], [1.676, 8.326, 10.315], [7.09, 6.141, 11.256], [4.931, 11.75, 7.943], [1.457, 4.031, 7.501], [10.285, 9.533, 9.953], [8.773, 9.169, 7.633], [1.519, 2.386, 9.871], [3.789, 2.657, 8.278], [11.372, 10.374, 7.552], [10.89, 1.983, 8.776], [4.773, 3.252, 10.983], [1.377, 7.718, 1.423], [5.538, 2.168, 6.088], [6.296, 2.122, 8.968], [1.764, 6.729, 6.89]], "Si": [[2.834, 9.389, 9.692], [7.21, 3.55, 8.54], [1.628, 4.002, 1.091], [4.396, 1.474, 2.709], [9.919, 3.402, 8.717], [10.345, 1.454, 0.08], [7.869, 7.71, 7.298], [9.776, 7.58, 3.664], [0.958, 11.171, 8.29], [8.423, 4.223, 1.475], [6.086, 2.098, 10.761], [4.101, 7.698, 4.232], [11.799, 8.618, 4.476], [4.4, 3.911, 9.389], [7.94, 7.747, 5.017], [5.498, 5.867, 7.193], [6.942, 9.912, 5.021], [11.196, 10.901, 4.281], [0.082, 1.441, 10.108], [6.899, 6.33, 9.653], [6.298, 10.879, 8.683], [10.388, 9.165, 8.287], [0.508, 6.168, 1.219], [3.997, 4.294, 0.374], [11.646, 4.481, 6.969], [2.247, 0.922, 1.777], [10.361, 11.379, 6.455], [11.333, 10.463, 10.965], [1.113, 2.843, 3.198], [2.974, 4.02, 4.262], [8.649, 1.721, 4.11], [4.661, 3.851, 2.548], [10.666, 5.49, 4.212], [8.059, 7.874, 2.027], [2.972, 6.104, 5.603], [9.213, 11.47, 3.187], [6.992, 2.885, 5.349], [1.454, 3.96, 10.576], [6.77, 4.438, 3.344], [10.044, 6.39, 8.989], [10.598, 3.12, 4.302], [4.088, 2.05, 5.05], [5.121, 1.666, 7.765], [6.186, 0.328, 1.518], [2.057, 2.498, 8.216], [8.234, 1.452, 1.871], [8.562, 6.321, 0.185], [2.435, 5.45, 7.955], [5.027, 8.968, 6.013], [1.351, 0.338, 3.802], [2.466, 0.526, 5.857], [8.109, 10.67, 6.978], [8.34, 2.831, 11.302], [3.722, 10.746, 7.095], [1.856, 7.839, 3.107], [0.132, 7.233, 6.522], [11.295, 1.535, 7.117], [0.62, 8.407, 11.741], [7.304, 10.214, 2.669], [5.768, 8.465, 8.951], [6.426, 6.791, 3.516]]}}, "structure_relaxed_by_dft": {"cubic_cell_side_angstrom": 11.807, "positions_angstrom": {"C": [[2.908, 5.031, 9.783], [5.882, 7.725, 7.278], [5.946, 4.919, 8.733], [10.681, 3.034, 6.216], [6.793, 11.307, 10.549], [11.254, 6.872, 11.671], [5.822, 0.351, 11.429], [3.568, 5.799, 10.996], [10.145, 6.529, 10.932], [9.365, 3.201, 6.988], [8.022, 3.322, 6.824], [1.317, 1.006, 7.319]], "H": [[4.11, 8.513, 9.332], [11.533, 5.737, 2.722], [4.467, 6.364, 10.72], [6.253, 5.35, 5.997], [10.878, 2.098, 1.335], [6.955, 10.317, 11.003], [9.785, 11.086, 0.797], [1.682, 6.37, 3.463], [7.79, 11.776, 10.535], [1.346, 7.675, 9.619], [2.886, 6.501, 11.478], [4.774, 0.059, 11.276], [0.218, 4.66, 10.233], [9.549, 9.045, 10.436], [9.844, 3.978, 2.098], [3.39, 10.228, 10.828]], "N": [[3.874, 5.51, 6.958], [8.335, 6.591, 8.585], [10.744, 4.899, 8.435], [0.482, 11.512, 9.917], [2.478, 10.256, 8.264], [10.417, 11.525, 0.128], [11.369, 5.73, 5.804], [8.539, 3.571, 9.677], [11.005, 7.56, 7.985], [1.676, 8.358, 10.301], [7.11, 6.032, 11.249], [4.943, 11.742, 7.953], [1.468, 4.029, 7.504], [10.281, 9.54, 9.93], [8.782, 9.153, 7.621], [1.521, 2.387, 9.87], [3.792, 2.651, 8.285], [11.396, 10.365, 7.526], [10.887, 1.965, 8.799], [4.791, 3.277, 10.987], [1.314, 7.721, 1.44], [5.544, 2.177, 6.103], [6.3, 2.117, 8.988], [1.767, 6.707, 6.851]], "Si": [[2.854, 9.423, 9.711], [7.221, 3.535, 8.521], [1.648, 4.068, 1.087], [4.384, 1.481, 2.728], [9.921, 3.39, 8.726], [10.342, 1.478, 0.088], [7.885, 7.689, 7.297], [9.763, 7.59, 3.663], [0.971, 11.17, 8.275], [8.471, 4.143, 1.512], [6.102, 2.109, 10.792], [4.107, 7.681, 4.209], [11.786, 8.642, 4.482], [4.416, 3.912, 9.382], [7.911, 7.745, 5.022], [5.51, 5.843, 7.186], [6.929, 9.909, 5.047], [11.134, 10.931, 4.257], [0.098, 1.429, 10.127], [6.921, 6.263, 9.657], [6.33, 10.904, 8.698], [10.395, 9.166, 8.265], [0.418, 6.173, 1.311], [4.028, 4.339, 0.377], [11.653, 4.462, 6.985], [2.23, 0.906, 1.754], [10.367, 11.38, 6.445], [11.327, 10.468, 10.943], [1.09, 2.89, 3.187], [2.96, 4.017, 4.275], [8.609, 1.701, 4.092], [4.664, 3.856, 2.556], [10.562, 5.469, 4.296], [8.042, 7.88, 1.982], [2.977, 6.097, 5.589], [9.18, 11.496, 3.113], [7.002, 2.887, 5.353], [1.464, 3.966, 10.568], [6.786, 4.405, 3.366], [10.062, 6.396, 8.97], [10.587, 3.086, 4.305], [4.098, 2.065, 5.068], [5.129, 1.665, 7.777], [6.192, 0.306, 1.564], [2.063, 2.489, 8.213], [8.213, 1.489, 1.823], [8.553, 6.197, 0.242], [2.454, 5.44, 7.947], [5.028, 8.949, 6.02], [1.333, 0.318, 3.789], [2.477, 0.531, 5.852], [8.12, 10.667, 6.99], [8.377, 2.843, 11.315], [3.751, 10.728, 7.096], [1.852, 7.835, 3.114], [0.136, 7.241, 6.507], [11.296, 1.528, 7.138], [0.628, 8.39, 11.727], [7.277, 10.194, 2.713], [5.82, 8.462, 8.963], [6.429, 6.759, 3.499]]}}, "run_times": ["melt and quenches on learned NEPs in LAMMPS, and an anneal on PET-MAD-S 1.6, 6 runs (109 to 115 atoms): 5,605 to 8,294 s each on 4 vCPUs (AMD EPYC).", "r²SCAN+rVV10 relaxation in VASP, 6 runs (109 to 115 atoms): 547 to 1,495 s each on 16 vCPUs (AMD EPYC, Intel Xeon).", "r²SCAN response to a field in VASP, with no result, 2 runs: 112 to 125 s each on 16 vCPUs (AMD EPYC).", "r²SCAN+rVV10 elastic constants in VASP, 6 runs (109 to 115 atoms): 1,072 to 2,529 s each on 16 vCPUs (AMD EPYC).", "HSE06 levels in VASP, 4 runs (109 to 115 atoms): 127 to 873 s each on 16 vCPUs (AMD EPYC).", "r²SCAN optical spectrum in VASP, 4 runs (109 to 115 atoms): 680 to 1,106 s each on 16 vCPUs (AMD EPYC).", "r²SCAN response to a field in VASP, 2 runs (113 to 115 atoms): 2,713 to 2,726 s each on 16 vCPUs (AMD EPYC).", "r²SCAN+rVV10 force constants in VASP, 2 runs (113 to 115 atoms): 722 to 829 s each on 16 vCPUs (AMD EPYC).", "r²SCAN response to a field in VASP (again, by damped steps, as the Born charges had missed their sum rule) (115 atoms): 7,722 s on 16 vCPUs (AMD EPYC)."]}